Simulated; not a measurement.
{"formula": "Sc2Mg3Zn3", "space_group": "R3m", "property": "Bader charges", "method": {"name": "r²SCAN, with Bader's analysis of the density", "program": "our DFT code", "known_error": "In our tests on over 100 crystals, our DFT code's and VASP's mean charges of an element differed by 0.01 e in the median, and by about 0.3 e at most, in perchlorates, where our DFT code's match a calculation with all the electrons."}, "notes": ["Sites are numbered by element in the order of the structure's list, and are given only where an element's atoms differ by 0.05 e or more.", "A Bader charge is not an oxidation state: in a salt it's usually smaller, and in an alloy it also counts how the atoms share the space.", "Our own script averages the atoms' charges, and gives any maximum of the density on a bond between two like atoms of a non-metal or metalloid to those atoms.", "Electrons between the atoms, as in an electride, count as an atom's unless the density has a maximum there."], "values": {"mean_charges_e": {"Sc": 1.3, "Mg": 1.29, "Zn": -2.16}, "charges_of_unlike_sites_e": {"Sc1": 1.25, "Sc2": 1.35, "Mg1": 1.49, "Mg2": 0.87, "Mg3": 1.51, "Zn1": -1.65, "Zn2": -2.48, "Zn3": -2.35}, "mean_basin_volumes_Å3": {"Sc": 13.5, "Mg": 8.3, "Zn": 32.2}}, "structure": {"cell": {"a": 4.712, "c": 23.139}, "sites": [["Sc", "3a", 0, 0, 0], ["Sc", "3a", 0, 0, 0.4843], ["Mg", "3a", 0, 0, 0.2375], ["Mg", "3a", 0, 0, 0.6153], ["Mg", "3a", 0, 0, 0.7445], ["Zn", "3a", 0, 0, 0.1186], ["Zn", "3a", 0, 0, 0.3609], ["Zn", "3a", 0, 0, 0.8712]], "relaxed_in": "r²SCAN", "starting_structure": "a calculated one from the Alexandria database"}, "ground_state": {"method": "r²SCAN", "program": "our DFT code", "energy_above_hull_meV_per_atom": 23, "magnetic_order": "none"}, "run_times": {"this_property": ["Our DFT code, r²SCAN single point with Bader charges (8 atoms, 784 k-points): 30 s on 4 vCPUs (AMD EPYC)."]}}